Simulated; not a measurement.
{"formula": "ZrTiPt", "space_group": "Imma", "property": "Bader charges", "method": {"name": "r²SCAN, with Bader's analysis of the density", "program": "our DFT code", "known_error": "In our tests on over 100 crystals, our DFT code's and VASP's mean charges of an element differed by 0.01 e in the median, and by about 0.3 e at most, in perchlorates, where our DFT code's match a calculation with all the electrons."}, "notes": ["A Bader charge is not an oxidation state: in a salt it's usually smaller, and in an alloy it also counts how the atoms share the space.", "Our own script averages the atoms' charges, and gives any maximum of the density on a bond between two like atoms of a non-metal or metalloid to those atoms.", "Electrons between the atoms, as in an electride, count as an atom's unless the density has a maximum there.", "The values leave out spin–orbit coupling."], "caution": "The crystal's structure or ground state is in some doubt; see the notes after the results.", "structure": {"cell": {"a": 5.319, "b": 5.444, "c": 7.404}, "sites": [["Zr", "4e", 0, 0.25, 0.6258], ["Ti", "4c", 0.25, 0.25, 0.25], ["Pt", "4a", 0, 0, 0]], "relaxed_in": "r²SCAN", "starting_structure": "a calculated one from the Alexandria database"}, "values": {"mean_charges_e": {"Zr": 1.31, "Ti": 0.81, "Pt": -2.12}, "mean_basin_volumes_Å3": {"Zr": 15.9, "Ti": 12.6, "Pt": 25.0}}, "ground_state": {"method": "r²SCAN", "program": "our DFT code", "energy_above_hull_meV_per_atom": 30, "magnetic_order": "antiferromagnetic", "kind_of_order_is_decided_in_this_method": false}, "notes_on_the_results": {"notes": ["The remaining notes are on the crystal's structure and ground state.", "The magnetic order is undecided, since the lowest states are too close to rank with confidence. DFT often gives a metal weak moments that the real one lacks, so this one's may not be real."]}, "run_times": {"this_property": ["Our DFT code, r²SCAN single point with Bader charges (12 atoms, 504 k-points, spin-polarised): 48 s on 16 vCPUs (AMD EPYC)."]}}